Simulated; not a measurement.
{"formula": "VRu4Ga3", "space_group": "I4/mmm", "property": "optical response and colour of a metal", "method": {"name": "r²SCAN", "program": "dft", "known_error": "In our tests on 21 metals, its reflectance near 633 nm missed the measured one by 4 percentage points in the median, but by 19 to 28 in copper, TiN and AuAl₂, and in an earlier test by 38 in VN."}, "notes": ["The spectrum is that of independent particles, without local fields or spin–orbit coupling. The free electrons' damping isn't calculated, but taken as 0.1 eV. The transitions between bands are smeared by 0.1 eV, and their lifetimes, which would smooth peaks and dips, are left out.", "A reflectance is a flat surface's at normal incidence, and the colour is that of its mirror reflection in daylight. They and ε are means over polarisations. The film is free-standing and has that mean ε, and the sunlight is AM1.5G. The sphere is far smaller than the wavelength, and a value for a range is a mean over photon energy. The dip is the lowest clear local minimum from 390 to 750 nm, and its place is only rough.", "The lowest plasmon is taken as the first energy at which ε₁ rises through zero with an ε₂ under 2, or under 5 if that zero is sharp. The strongest peak of energy loss can lie far higher. Over 8 eV ε₁ often grazes zero, so the plasmon can be many eV wide, and another zero could have counted. Its energy hasn't been tested against measurement."], "structure": {"cell": {"a": 4.237, "c": 11.938}, "sites": [["V", "2a", 0, 0, 0], ["Ru", "8g", 0, 0.5, 0.1253], ["Ga", "2b", 0, 0, 0.5], ["Ga", "4e", 0, 0, 0.2496]], "relaxed_in": "r²SCAN", "starting_structure": "a calculated one from the Alexandria database"}, "values": {"unscreened_plasma_energy_of_free_electrons_eV": 4.52, "least_unscreened_plasma_energy_over_polarisations_eV": 4.01, "polarisation_of_plasmon_and_onset": "across c", "lowest_plasmon_eV": 19.97, "interband_onset_eV": null, "reflectance_percent": {"450 nm": 57, "550 nm": 57, "633 nm": 55, "650 nm": 53}, "permittivity_at_633_nm": {"ε1": 15, "ε2": 29}, "dip_in_reflectance": {"wavelength_nm": 690, "reflectance_percent": 52}, "interband_ε2": {"0.5 eV": 18, "0.75 eV": 17, "1 eV": 18, "1.25 eV": 20, "1.5 eV": 30, "2 eV": 30, "3 eV": 25, "5 eV": 9.1}, "colour_CIELAB": {"L*": 80, "a*": 0, "b*": 0, "C*": 0}, "sunlight_absorbed_by_an_opaque_piece_percent": 44, "daylight_through_a_10_nm_film_percent": 14, "width_of_hyperbolic_range_eV": 0.0, "absorption_of_a_small_sphere_in_water_um2_per_um3": {"400 to 700 nm": 8.9, "700 to 1350 nm": 4.0}, "mean_interband_ε2_from_800_to_2500_nm": 20}, "ground_state": {"method": "r²SCAN", "program": "dft", "energy_above_hull_meV_per_atom": 1, "magnetic_order": "none"}, "notes_on_the_results": {"notes": ["The free electrons' plasma energy is 4.52 eV (4.8 across c and 4.0 along c). The plasmon is given for light polarised across c, where the crystal conducts best. That polarisation's ε₁ first rises through zero at 0.94 eV, but with an ε₂ of 20 that is too damped to count as a plasmon. The lowest zero that is sharp, or has little loss, is the plasmon at 19.97 eV.", "Up to 8 eV, the mean ε₂ of the transitions between bands has a local peak of 32 at 2.1 eV. For light polarised across c, the ε₂ of the transitions between bands is already over 1 at 0.3 eV, the lowest energy that is looked at, so no onset is given. A clear window, in which it stays under 1 just above the plasmon, is looked for only where the plasmon lies under 5 eV.", "At 633 nm, depending on the polarisation, it reflects 56% across c and 53% along c, a contrast of 3 points.", "Between 0.5 and 5 eV, a small sphere of it in water absorbs with its most prominent peak at 1.04 eV, where its cross-section for each volume is 4.6 μm² per μm³ and ε is 3.6 + 18i for the polarisation that absorbs most. By 5 eV that cross-section has risen further, to 58. The sphere's plasmon needs ε₁ near −3.5 and a small ε₂.", "From 6.19 eV to 6.57 eV, ε₁ is negative for one polarisation and positive for another, and that is the widest of several such stretches. But to count as hyperbolic it has to be larger in size than ε₂ in both, and no such range is 0.05 eV wide. Within that stretch it comes nearest at 6.33 eV, where ε is −0.80 + 5.4i across c and 0.68 + 4.8i along c."]}, "run_times": {"this_property": ["r²SCAN single point with independent-particle optics (8 atoms, 576 k-points, 59 empty bands, k·p interpolation between the k-points): 13 min on 4 vCPUs (AMD EPYC)."]}}